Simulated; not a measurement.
{"formula": "Sr5Pt3", "space_group": "P4/ncc", "property": "orbital make-up of the electronic states", "method": {"name": "r²SCAN, with Löwdin's projections of the states", "program": "our DFT code", "known_error": "In our tests on 61 crystals, our DFT code and VASP agreed within 0.05 eV on a centre and 1 point on a share nine times in ten, but another choice of orbitals often changes a share by 10 to 60% of itself, and typically moves a centre by 0.1 eV, or by 0.3 for an early metal's d and 0.7 for a metal's p."}, "notes": ["Our DFT code projects the states on free atoms' orbitals, made orthogonal by Löwdin's method, and our own script averages over energy, so counts and shares are approximate.", "A shell's centre is the mean energy of the middle 80% of its filled states, over all its element's atoms, and its marks are the means around their 10% and 90% points. Its count includes its share of the bonds, so a formally empty shell has one too.", "Energies are from the Fermi level, and states are counted down to −12 eV. A shell may have gaps between its marks, so its centre is a mean and needn't be a level. Weight in a distant band can pull a mark far out, and the centre too.", "Densities of states are of both spins, and are converged to about 5%, except beside narrow peaks and in dips. Those at the Fermi level are averaged over about 0.1 eV, so beside a steep edge they take in its tail.", "The rest of the states lies in shells that aren't named, such as most elements' outer s, or in no orbital, as between the atoms. Most metals' empty p shells aren't projected on, so their neighbours' counts and shares take in part of that weight.", "The empty d shell of Sr is projected on for the shares, and not for the counts.", "The d shell of Sr is wide enough to take in part of the neighbours' states, so its weight at the Fermi level can be too high.", "These states are calculated without spin–orbit coupling, which would split Pt 5d."], "structure": {"origin_choice": 2, "cell": {"a": 11.644, "c": 7.165}, "sites": [["Sr", "4b", 0.75, 0.25, 0], ["Sr", "16g", 0.0461, 0.1595, 0.1067], ["Pt", "4c", 0.25, 0.25, 0.3621], ["Pt", "8f", 0.0978, 0.9022, 0.25]], "relaxed_in": "r²SCAN", "starting_structure": "a calculated one from the Open Quantum Materials Database"}, "values": {"filled_shells": {"Pt 5d": {"electrons_per_atom": 9.6, "centre_eV": -2.6, "lower_mark_eV": -3.0, "upper_mark_eV": -2.3}}, "states_at_the_fermi_level_per_eV_per_atom": 0.36, "mean_states_per_eV_per_atom_in_ranges_from_the_fermi_level": {"−1.5 to 0 eV": 0.36, "−0.3 to 0 eV": 0.5, "0 to 0.3 eV": 0.3, "0 to 1.5 eV": 0.61}, "shares_at_the_fermi_level_percent": {"Sr 4d": 58, "Pt 5d": 8, "the rest": 34}, "states_at_the_fermi_level_per_eV_per_atom_of_its_element": {"Sr 4d": 0.33, "Pt 5d": 0.075}}, "ground_state": {"method": "r²SCAN", "program": "our DFT code", "energy_above_hull_meV_per_atom": 6, "magnetic_order": "none"}, "notes_on_the_results": {"notes": ["Within 1.5 eV of the Fermi level the density of states, per eV and atom and averaged over about 0.1 eV, is highest (0.95) at +1.45 eV. Within 1.5 eV of the Fermi level it is lowest (0.054) at the lower end of that range."]}, "run_times": {"this_property": ["Our DFT code, r²SCAN single point with density of states, 2 runs (32 atoms, 45 k-points, 324-point k-mesh for the density of states): 2.5 to 10 min each on 16 vCPUs (Intel Xeon).", "Of these, the runs added for the analysis of the shells (methods run: r²SCAN) used 2.8 vCPU-hours.", "Of these, the runs added for the analysis of the Fermi level (methods run: r²SCAN) used 41 vCPU-minutes.", "A calculation may also rest on runs that weren't added for it."]}}